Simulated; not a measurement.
{"property": "migration barrier of a dopant or an impurity", "host": "Y3Al5O12", "host_structure": "garnet", "guest": "Mo", "defect": "interstitial Mo", "charge": 3, "unpaired_electrons": 3, "choice_of_charge": "A rough first look in r²SCAN tried the charges +6, +5, +4, +3 and +2. This one was taken as the lowest of those over part of the gap. It needn't be the stable one at a given Fermi level.", "definition": "The highest point of the lowest path that was found on which the guest can travel without end in at least one direction, counted from the defect's lowest form (a form is a relaxed local minimum), at a fixed charge and spin. As for diffusion in equilibrium, the path needn't pass through that form, though a guest that starts there has to get out of it first. The guest may take a host atom's site while that atom stays beside it (within 3.3 Å for the lowest form, unless the path has a lower one, and about 4.7 Å on the way, or 0.3 Å more in the larger cell). It leaves out the energy to form the defect, and any trapping at others.", "method": "Plane-wave PAW DFT in our DFT code, on the host's r²SCAN lattice, with the supercell fixed and all atoms free. Forms were relaxed from many starts and joined by climbing-image elastic bands, in r²SCAN at 420 eV, in 80 sites with one mean-value k-point. The search then went on from its low forms and hops in 320 sites with the Γ point. In all it took 445 relaxations and 352 bands in r²SCAN. r²SCAN's barrier is from single points on the deciding structures, at 520 eV with one mean-value k-point. HSE06's adds to each of those the change from r²SCAN to HSE06 in the 80-site cell, where both relaxed the forms and the bands. HSE06 had no search of its own. The number of unpaired electrons was held, and a path on which it changes could be lower. A charged cell has a uniform background, and no correction, which would nearly cancel in a barrier. There is no zero-point, thermal, spin–orbit or added dispersion term.", "known_errors": "Against measured barriers of interstitials, r²SCAN missed 13 in covalent semiconductors, mostly silicon, by 0.11 eV on average (at worst 0.75 too low); 5 of H, Li and He in TiO₂, SnO₂ and In₂O₃ by 0.42 eV on average (at worst 1.15 too low); and 10 loosely measured ones, most in nitrides, by 0.43 eV on average (at worst 1.15 too low). HSE06 did about as well. None was of a halogen or in HfO₂, ZrO₂ or Al₂O₃, and a measured barrier can include trapping or be along a harder direction. The search can miss a lower form or path. A second one, with other random starts and twice the effort, moved 3 of 97 barriers by over 0.1 eV. VASP, on the same structures, came within 0.02 eV of 18 r²SCAN barriers of closed-shell defects in hosts with a gap, on average, and 0.11 at worst.", "migration_barrier_eV": {"r2SCAN": 1.61, "HSE06": 1.7}, "r2SCAN_barrier_is_for_travel": "in all three dimensions", "directions": {"about": "These are r²SCAN's as relaxed, and those by extent count from form A. Directions and planes are in the conventional cell, and stand for their equivalents, which together may span more dimensions than one path does. All but the lowest had a lighter search, and so are upper bounds.", "r2SCAN_barriers_by_extent_of_travel_eV": {"in all three dimensions": 1.61}, "if_it_never_rests_on_a_host_site": {"r2SCAN_barrier_eV": 1.31, "from_a_form_whose_r2SCAN_energy_is_eV": 0.29, "which_is": "Mo between the sites. Nearest to the guest are 6 O at 1.99 to 2.18 Å."}}, "path": {"about": "Structures and energies here are r²SCAN's as relaxed, before the final single points, and energies count from form A. A letter stands for all of a form's copies by symmetry, and a hop may be taken either way. Up to five of the lowest forms are listed, with those on the path. Other atoms than those named may lie well off their sites.", "forms": {"A": {"r2SCAN_energy_eV": 0.0, "is": "Mo on a site of Al, with a displaced Al atom 3.0 Å from it. Nearest to the guest are 6 O at 2.06 to 2.16 Å."}, "B": {"r2SCAN_energy_eV": 0.06, "is": "Mo on a site of Al, with a displaced Al atom 2.9 Å from it. Nearest to the guest are 6 O at 2.06 to 2.11 Å."}, "C": {"r2SCAN_energy_eV": 0.29, "is": "Mo between the sites. Nearest to the guest are 6 O at 1.99 to 2.18 Å."}, "D": {"r2SCAN_energy_eV": 0.42, "is": "Mo between the sites. Nearest to the guest are 6 O at 1.95 to 2.29 Å."}, "E": {"r2SCAN_energy_eV": 0.54, "is": "Mo on a site of Al, with a displaced Al atom 3.1 Å from it. Nearest to the guest are 6 O at 2.05 to 2.13 Å."}, "F": {"r2SCAN_energy_eV": 0.76, "is": "Mo between the sites. Nearest to the guest are 6 O at 2.02 to 2.17 Å."}, "G": {"r2SCAN_energy_eV": 0.89, "is": "Mo between the sites. Nearest to the guest are 6 O at 1.99 to 2.21 Å and 1 Al at 2.42 Å."}, "H": {"r2SCAN_energy_eV": 1.12, "is": "Mo between the sites, with a displaced Al atom 2.7 Å from it. Nearest to the guest are 6 O at 1.97 to 2.32 Å."}, "I": {"r2SCAN_energy_eV": 1.16, "is": "Mo between the sites, with a displaced Al atom 2.9 Å from it. Nearest to the guest are 6 O at 1.96 to 2.32 Å."}}, "hops": [{"hop": 1, "between": ["D", "C"], "largest_moves": "Al by 0.9 Å", "r2SCAN_energies_along_it_eV": [0.42, 0.51, 0.64, 0.34, 0.29]}, {"hop": 2, "between": ["D", "I"], "largest_moves": "Al by 1.1 Å", "r2SCAN_energies_along_it_eV": [0.42, 0.5, 0.83, 1.33, 1.16]}, {"hop": 3, "between": ["H", "I"], "largest_moves": "Mo by 1.2 Å", "r2SCAN_energies_along_it_eV": [1.12, 1.53, 1.61, 1.34, 1.16], "is_the_highest": true, "its_moments_or_occupations_change_on_the_way": true}, {"hop": 4, "between": ["G", "H"], "largest_moves": "Mo by 1.1 Å", "r2SCAN_energies_along_it_eV": [0.89, 1.14, 1.27, 1.26, 1.58, 1.12]}, {"hop": 5, "between": ["G", "F"], "largest_moves": "Al by 0.9 Å", "r2SCAN_energies_along_it_eV": [0.89, 1.01, 1.17, 0.9, 0.76]}, {"hop": 6, "between": ["F", "D"], "largest_moves": "Al by 1.2 Å", "r2SCAN_energies_along_it_eV": [0.76, 1.11, 0.83, 0.53, 0.42]}], "a_sequence_of_hops_that_repeats": [1, 2, 3, 4, 5, 6, 2, 3, 4, 5, 6, 1], "at_the_highest_saddle": "Nearest to the guest are 4 O at 1.88 to 2.19 Å.", "r2SCAN_top_of_the_lowest_path_found_that_passes_through_A_as_relaxed_eV": 1.92}, "other_spins_with_energies_over_this_lowest_form": [{"unpaired_electrons": 1, "lowest_form_eV": {"r2SCAN_in_the_smaller_cell": 0.72}, "top_of_its_path_eV": {"r2SCAN_in_the_smaller_cell": 1.67}}], "r2SCAN_as_relaxed_by_sites_in_the_supercell_eV": {"80": 1.53, "320": 1.61, "80, for the larger cell's form and saddle": 1.56}, "structures": {"about": "The cells are the host's r²SCAN ones. The atoms are those within 4.5 Å of the guest, in Å from it, as r²SCAN relaxed them. The saddle needn't lie beside the lowest form.", "space_group": "Ia-3d (230)", "conventional_cell_ang": [[12.009, 0.0, 0.0], [0.0, 12.009, 0.0], [0.0, 0.0, 12.009]], "supercell_ang": [[12.009, 12.009, 0.0], [12.009, -12.009, 0.0], [-12.009, 0.0, -12.009]], "lowest_form": ["Mo 0.00 0.00 0.00", "O -0.76 0.36 -1.88", "O 1.90 0.70 -0.38", "O 0.27 -1.96 -0.66", "O -0.42 1.93 0.72", "O -1.88 -0.65 0.70", "O 0.50 -0.51 2.04", "Al -1.27 -1.13 2.43", "Y 3.06 0.07 1.45", "Al 3.02 -0.02 -1.54", "Al -0.07 1.50 -3.05", "Y 1.45 3.08 0.00", "Y -0.08 -1.54 -3.04", "Al 1.44 -3.10 0.01", "Al -1.58 3.07 0.01", "Y -3.10 -0.02 -1.52", "Y -0.07 1.66 3.03", "Y -1.58 -3.22 -0.07", "Al -3.25 0.18 1.54", "O 2.33 -1.22 -2.62", "O 1.14 2.61 -2.39", "O 2.55 -2.44 1.23", "O -2.69 2.38 -1.19", "O -2.44 1.25 2.66", "O -1.34 -2.83 2.32", "Al 1.03 -1.14 3.69", "O -0.71 -0.49 4.09", "O 2.29 1.28 3.34", "O 4.19 -0.65 -0.37", "O 0.55 0.35 -4.22", "O 3.32 2.43 1.24", "O -0.44 4.24 -0.62", "O -3.42 -2.38 -1.18", "O -2.48 -1.24 -3.37", "O 1.15 3.44 2.42", "O 0.32 -4.31 0.62", "O -1.30 -3.42 -2.42", "O -4.33 0.64 0.32", "O -3.32 -1.17 2.69"], "highest_saddle": ["Mo 0.00 0.00 0.00", "O -0.25 -1.75 0.64", "O -0.69 1.10 -1.44", "O 1.80 1.08 -0.21", "O -1.85 0.63 0.98", "O 1.23 -1.31 -1.86", "Al 2.31 -0.10 -1.38", "O 0.23 0.05 2.77", "Al -0.88 1.35 2.32", "Al -2.48 1.36 -0.82", "O 0.25 2.54 1.67", "Al 0.56 -1.85 2.38", "Y 0.56 2.94 -0.79", "O 2.30 -1.13 1.81", "O -2.98 -0.50 -1.08", "Y -2.54 -1.89 0.79", "Y 0.59 -3.28 -0.78", "Y 2.12 1.36 2.34", "O -1.82 3.11 -0.37", "O -1.82 -2.97 -1.15", "Al -2.39 -1.71 -2.24", "O -1.15 -1.10 -3.36", "O -1.23 -2.41 2.75", "O 3.85 -0.54 -0.55", "Al 3.52 -1.80 0.74", "O 1.00 -3.56 1.72", "Y -0.91 1.32 -3.77", "O 3.16 0.87 -2.52", "Al 0.62 -1.70 -3.75", "O 0.97 2.58 -3.14", "Al 3.84 1.66 -0.67", "O -2.82 1.93 -2.56", "O 3.01 -3.03 -0.41", "O 1.01 0.10 -4.30", "O -2.05 1.90 3.47", "O -4.17 1.66 -0.11"]}, "warnings_in_any_run_including_those_set_aside": {"cutoff_below_recommended": "The cutoff of 420 eV is below the recommended 500 eV.", "changed_orbitals": "An atom's p, d or f electrons moved to other orbitals or atoms between two SCF runs.", "changed_spin": "The magnetic moment of an atom or the cell changed by 0.5 Bohr magnetons between two SCF runs.", "neb_electronic_states": "The barrier may be based on energies from two different electronic states.", "neb_end_point": "The last end point is at least 0.752 eV higher than another geometry on the same side of the energy maximum, so the barrier from this end point is underestimated.", "barrier_in_doubt": "The path is highest at an end point, so it has no barrier, to the accuracy of force_tolerance.", "band_order_not_read": "Two electronic states cross at the path's highest point."}, "run_times": ["a first look at one charge, with several r²SCAN relaxations side by side, in our DFT code (81 atoms): 450 s on 16 vCPUs (AMD EPYC).", "a stretch of the search, which is many r²SCAN relaxations and elastic bands, in our DFT code, 15 runs (81 to 321 atoms): 1,474 to 7,716 s each on 16 vCPUs (AMD EPYC).", "r²SCAN single point, in our DFT code, 6 runs (81 atoms): 13 to 23 s each on 16 vCPUs (AMD EPYC).", "r²SCAN single point, at the higher cutoff and on the finer mesh, in our DFT code, 6 runs (321 atoms): 123 to 204 s each on 16 vCPUs (AMD EPYC).", "relaxations in r²SCAN and then in HSE06, in our DFT code, 2 runs (81 atoms): 118 to 125 s each on 16 vCPUs (AMD EPYC).", "elastic bands in r²SCAN and then in HSE06, with their ends' relaxations, in our DFT code, 4 runs (81 atoms): 649 to 1,264 s each on 16 vCPUs (AMD EPYC).", "HSE06 single point, in our DFT code (81 atoms): 84 s on 16 vCPUs (AMD EPYC)."]}